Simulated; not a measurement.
{"formula": "Ca3Ga4O9", "space_group": "Cmm2", "property": "effective masses", "method": {"name": "r²SCAN without spin–orbit coupling or phonons, as the bare bands' conductivity masses, averaged over each edge's carriers at 300 K", "program": "The DFT code and BoltzTraP2 26.3.1"}, "notes": ["A carrier's mass is the harmonic mean over directions.", "The distance to the next band is the least at one k-point, among the states within 0.1 eV of the edge.", "Values are capped at 50 mₑ. A heavier mass is only rough, and the interpolation's noise can make it far too light.", "The remaining notes are on the crystal's structure and ground state.", "The gap in r²SCAN is typically 20 to 30% too narrow, by our tests."], "caution": "Some of these results are doubtful; see the notes after them.", "values": {"electron_mass_mₑ": 0.39, "electron_masses_by_direction_mₑ": {"along a": 0.37, "along b": 0.39, "along c": 0.41}, "electron_density_of_states_mass_mₑ": 0.38, "effective_density_of_conduction_states_at_300_K_per_cm3": 5.9e+18, "conduction_bottom_at": "Γ", "distance_to_the_next_conduction_band_eV": 1.46, "hole_mass_mₑ": 5.9, "hole_masses_by_direction_mₑ": {"along a": 2.4, "along c": 12, "along b": "over 50"}, "hole_density_of_states_mass_mₑ": 6.1, "effective_density_of_valence_states_at_300_K_per_cm3": 3.8e+20, "valence_top_at": "Γ", "distance_to_the_next_valence_band_eV": 0.01}, "structure": {"cell": {"a": 14.347, "b": 16.776, "c": 5.308}, "sites": [["Ca", "2a", 0, 0, 0], ["Ca", "4d", 0.2401, 0, 0.0519], ["Ca", "4e", 0, 0.4022, 0.0957], ["Ca", "8f", 0.1295, 0.2097, 0.0382], ["Ga", "4d", 0.3878, 0, 0.612], ["Ga", "4e", 0, 0.2624, 0.5321], ["Ga", "8f", 0.1088, 0.0941, 0.5149], ["Ga", "8f", 0.2005, 0.3346, 0.565], ["O", "2b", 0, 0.5, 0.7801], ["O", "4c", 0.25, 0.25, 0.7611], ["O", "4d", 0.1021, 0, 0.343], ["O", "4d", 0.3914, 0, 0.2727], ["O", "4e", 0, 0.1543, 0.4039], ["O", "4e", 0, 0.2718, 0.8691], ["O", "8f", 0.1006, 0.3048, 0.3646], ["O", "8f", 0.1133, 0.0899, 0.8506], ["O", "8f", 0.1697, 0.4149, 0.7782], ["O", "8f", 0.207, 0.1393, 0.3413]], "relaxed_in": "r²SCAN", "starting_structure": "a measured one from the Crystallography Open Database"}, "ground_state": {"method": "r²SCAN", "program": "dft", "energy_above_hull_meV_per_atom": 0, "magnetic_order": "none"}, "notes_on_the_results": {"notes": ["Holes, whose edge lies at Γ: 2.43 mₑ along a, 11.5 along c and 77 along b, with a harmonic mean of 5.86. Their density-of-states mass, with all bands and valleys, is 6.11 mₑ. At the edge's own wavevector, the next band lies 0.20 eV lower. Among the states within 0.1 eV of the edge, that vertical distance falls to about 0.01 eV."], "on_the_method": {"known_error": "We have no test on bands as narrow as its holes', whose masses depend strongly on the functional, and whose real carriers often hop as small polarons, while in our tests the electrons' masses of 12 semiconductors were 8% off HSE06's."}}, "run_times": {"this_property": ["r²SCAN single point with band energies, 6 runs (48 atoms, 16 k-points): from 38 s (bands at 27 k-points) to 14 min (bands at 320 k-points) on 16 vCPUs, summing to 34 min.", "BoltzTraP2, band interpolation and Boltzmann transport (48 atoms, 10 bands, 200 irreducible k-points): 6 s on 4 vCPUs (AMD EPYC).", "Together these used 9.2 vCPU-hours."]}}